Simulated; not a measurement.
{"material": "amorphous Hf₅₇W₃₀La₈Ta₅ oxide", "family": "optical oxide films and glasses", "design": {"base": "Hf", "second": "W", "second_percent": 30, "third": "La", "third_percent": 8, "fourth": "Ta", "fourth_percent": 5}, "nominal_atomic_percent": {"Hf": 17.35, "La": 2.44, "O": 69.56, "Ta": 1.52, "W": 9.13}, "method": "One cell of this glass, which learned potentials quenched from the melt and DFT then relaxed. One cell's values scatter about the glass's. Springs kept the hot anions from pairing. So fast a quench leaves more disorder than a real glass has, and the composition may really crystallise or unmix. VASP then calculated the cells in r²SCAN+rVV10 at one k-point, without spin. A cell counts as relaxed if no force is over 0.15 eV/Å. A learned potential proposes how the ions follow a strain or a field, and directions in which it slides are pinned. That can leave one cell's modulus a fifth too high. The moduli are Voigt's averages, an upper bound. Neighbours are counted within 1.32 times the cation's usual distance to its three nearest anions, and their means are over the cations. The mean bond length averages each kind of bond's median. The formation energy is from the elements' crystals and molecules, whose runs had their own cutoff and k-meshes, with no correction. The electrons' responses are plain r²SCAN's. The spectrum is of independent electrons on a finer mesh, with the empty bands raised by HSE06's shift. Tauc's line is fitted where α is 30,000 to 200,000 per cm, and no gap is given where it ends well below the cells' lowest transitions. The index is at 633 nm, from ε∞ in a finite field, with that spectrum's dispersion.", "check_against_measurements": {"summary": "Against measurements on dense films and bulk glasses of oxides and oxynitrides, this method's mean error, and its root-mean-square error in a change, were: density 1% low and 5% (45 cases); Young's modulus 18% low and 21% (29 cases); index 1% high and 3% (34 cases); dielectric constant κ 3% low and 37% (76 cases); Tauc gap 13% low and 23% (31 cases, and 1 with no value). Over amorphous materials of all sorts, they were 1% high and 2% for 50 bond lengths, and 1% high and 13% for 53 coordination numbers. No formation energy or thermal conductivity was compared.", "properties": {"density": {"bar": "met", "least_change_taken_as_resolved": "12%"}, "Young's modulus": {"bar": "missed, with an error in a change of 21% (23% among films), against a bar of 11% and 64% for predicting no change", "least_change_taken_as_resolved": "26%"}, "refractive index": {"bar": "missed, with an error in a change of 4.1% among films, against a bar of 3.5% and 19% for predicting no change", "least_change_taken_as_resolved": "7%"}, "dielectric constant κ": {"bar": "missed, with an error in a change of 37% (45% among films), against a bar of 15% and 90% for predicting no change", "least_change_taken_as_resolved": "57%"}, "Tauc gap": {"bar": "missed, with an error in a change of 23%, against a bar of 9% and 39% for predicting no change", "least_change_taken_as_resolved": "26%"}, "mean bond length": {"bar": "missed, with an error in a change of 2.7% among films, against a bar of 2% and 22% for predicting no change", "least_change_taken_as_resolved": "4%"}, "mean coordination number": {"bar": "missed, with an error in a change of 13% (15% among films), against a bar of 10% and 69% for predicting no change", "least_change_taken_as_resolved": "17%"}}}, "atoms_in_the_cell": {"Hf": 18, "La": 3, "O": 70, "Ta": 1, "W": 9}, "density_g_per_cm3": 8.197, "youngs_modulus_gpa": 120.371, "mean_coordination": 6.323, "mean_bond_length_angstrom": 2.101, "formation_energy_ev_per_atom": -3.202, "static_dielectric_constant": 19.182, "refractive_index": 2.087, "tauc_gap_ev": 4.059, "bulk_modulus_gpa": 100.318, "shear_modulus_gpa": 46.296, "electronic_dielectric_constant": 4.18, "hse06_gap_between_levels_at_gamma_ev": 4.036, "failures": [], "structure_from_the_learned_potential": {"cubic_cell_side_angstrom": 11.128, "positions_angstrom": {"Hf": [[8.152, 5.897, 4.473], [5.159, 0.965, 4.107], [3.626, 3.491, 11.03], [3.16, 6.562, 0.959], [4.572, 5.479, 8.38], [2.643, 10.27, 6.529], [4.995, 3.964, 5.43], [9.321, 6.661, 1.125], [10.623, 10.577, 7.223], [3.233, 9.6, 3.07], [0.538, 0.658, 3.827], [1.285, 0.797, 0.681], [0.474, 8.822, 9.771], [1.939, 4.379, 6.633], [7.263, 1.087, 6.498], [10.434, 6.939, 6.72], [1.157, 5.605, 9.562], [2.615, 3.679, 3.011]], "La": [[6.377, 4.148, 1.956], [7.618, 9.937, 9.067], [8.618, 9.561, 4.418]], "O": [[4.742, 11.1, 2.274], [5.56, 2.078, 5.823], [0.13, 4.535, 8.003], [10.975, 6.924, 2.217], [0.193, 2.507, 11.056], [6.422, 6.427, 8.823], [10.51, 9.984, 2.89], [1.326, 9.688, 8.036], [2.23, 5.966, 2.9], [3.018, 4.437, 4.932], [8.789, 10.678, 11.09], [11.108, 3.431, 5.754], [8.719, 10.781, 6.618], [10.472, 1.625, 7.758], [8.469, 2.717, 6.402], [2.171, 4.992, 0.056], [0.898, 10.99, 5.706], [1.737, 8.51, 4.06], [4.938, 6.313, 6.291], [4.026, 4.585, 1.626], [6.697, 11.04, 4.865], [6.491, 4.563, 7.113], [1.672, 2.207, 3.953], [8.382, 11.068, 2.292], [5.872, 10.836, 10.755], [6.241, 8.966, 6.951], [8.799, 4.209, 8.746], [4.283, 6.881, 10.133], [9.58, 3.36, 3.086], [10.83, 1.37, 2.012], [3.561, 0.384, 7.732], [10.369, 8.817, 6.221], [5.084, 4.478, 10.022], [1.405, 0.831, 9.561], [8.661, 7.088, 7.894], [3.655, 8.583, 6.468], [2.346, 3.457, 9.346], [7.154, 7.505, 4.959], [7.021, 2.077, 3.294], [10.007, 9.804, 8.911], [0.71, 3.989, 2.201], [4.049, 1.727, 9.92], [3.955, 3.949, 7.227], [4.844, 8.615, 4.127], [6.793, 0.698, 8.271], [10.217, 4.97, 0.255], [9.934, 8.209, 11.059], [5.34, 6.648, 1.333], [6.719, 8.433, 10.761], [0.278, 10.129, 0.313], [3.206, 8.408, 1.585], [4.513, 2.876, 3.629], [3.076, 10.911, 0.162], [0.972, 6.102, 5.69], [3.62, 10.957, 4.791], [8.236, 5.717, 2.532], [8.998, 5.252, 6.342], [8.671, 2.519, 1.058], [9.604, 1.003, 4.329], [2.531, 5.819, 8.13], [2.644, 2.256, 1.263], [8.568, 8.451, 1.983], [6.487, 4.748, 4.316], [0.085, 7.14, 8.613], [1.843, 10.966, 2.508], [1.904, 2.346, 7.092], [7.555, 5.809, 0.03], [1.616, 7.334, 10.644], [5.323, 2.296, 0.822], [9.986, 6.913, 4.568]], "Ta": [[0.843, 6.905, 3.811]], "W": [[6.068, 6.837, 10.819], [10.468, 3.405, 1.219], [9.65, 9.765, 1.196], [10.058, 3.223, 7.135], [2.614, 1.711, 8.645], [8.702, 1.682, 2.825], [7.831, 5.449, 7.95], [5.299, 8.032, 5.789], [4.67, 0.594, 0.457]]}}, "structure_relaxed_by_dft": {"cubic_cell_side_angstrom": 11.008, "positions_angstrom": {"Hf": [[8.291, 5.401, 4.37], [5.139, 1.002, 4.041], [3.587, 3.463, 10.805], [3.116, 6.474, 0.893], [4.448, 5.612, 8.136], [2.651, 9.856, 6.369], [4.881, 3.957, 5.365], [9.431, 6.721, 1.199], [10.53, 10.498, 7.124], [3.284, 9.567, 3.032], [0.536, 0.584, 3.821], [1.304, 0.774, 0.628], [0.474, 8.782, 9.688], [1.863, 4.317, 6.624], [7.097, 1.024, 6.501], [10.273, 6.794, 6.709], [1.024, 5.57, 9.51], [2.527, 3.669, 2.961]], "La": [[6.26, 4.055, 1.976], [7.579, 9.649, 8.913], [8.41, 9.358, 4.452]], "O": [[4.699, 11.0, 2.215], [5.448, 2.068, 5.778], [0.124, 4.563, 7.924], [0.005, 7.093, 2.232], [0.197, 2.448, 10.746], [6.128, 6.766, 8.546], [10.419, 9.935, 2.924], [1.332, 9.434, 7.881], [2.161, 5.869, 2.961], [2.905, 4.34, 4.891], [8.625, 10.677, 10.974], [10.94, 3.508, 5.735], [8.628, 10.689, 6.586], [10.344, 1.612, 7.674], [8.272, 2.665, 6.376], [2.062, 4.877, 0.077], [0.936, 10.821, 5.637], [1.911, 8.532, 4.284], [4.909, 6.068, 6.034], [3.919, 4.546, 1.568], [6.638, 10.945, 4.806], [6.425, 4.575, 7.387], [1.6, 2.188, 3.849], [8.295, 0.009, 2.357], [5.817, 10.59, 10.621], [6.513, 8.871, 6.56], [8.805, 4.006, 8.691], [4.167, 7.095, 10.106], [8.925, 3.455, 3.754], [10.565, 1.515, 2.019], [3.466, 0.217, 7.556], [10.166, 8.674, 6.135], [4.919, 4.709, 9.908], [1.386, 0.678, 9.391], [8.538, 7.049, 7.957], [3.925, 8.345, 6.513], [2.28, 3.335, 9.183], [7.167, 7.11, 4.806], [6.892, 1.948, 3.127], [9.941, 9.792, 8.846], [0.432, 3.987, 2.212], [4.029, 1.664, 9.729], [3.892, 3.928, 7.183], [4.948, 8.513, 4.01], [6.581, 0.499, 8.227], [10.251, 5.093, 11.008], [9.756, 8.216, 10.917], [5.479, 6.392, 1.267], [6.815, 8.254, 10.771], [0.2, 10.093, 0.361], [3.199, 8.219, 1.694], [4.428, 2.89, 3.535], [3.031, 10.737, 0.114], [1.063, 6.152, 5.735], [3.633, 10.795, 4.734], [8.243, 5.592, 2.333], [8.873, 5.188, 6.453], [8.632, 2.906, 1.225], [9.556, 1.002, 4.416], [2.445, 5.81, 8.089], [2.575, 2.268, 1.194], [8.481, 8.389, 2.028], [6.445, 4.586, 4.264], [0.018, 7.116, 8.591], [1.833, 10.859, 2.431], [1.878, 2.25, 6.918], [7.484, 5.606, 10.261], [1.55, 7.269, 10.628], [5.279, 2.273, 0.692], [9.985, 6.637, 4.509]], "Ta": [[0.936, 6.939, 3.909]], "W": [[5.946, 6.76, 10.578], [10.375, 3.462, 0.908], [9.459, 9.8, 1.248], [9.834, 3.229, 7.111], [2.59, 1.583, 8.442], [8.714, 1.79, 2.981], [7.719, 5.445, 8.285], [5.493, 7.805, 5.571], [4.639, 0.555, 0.372]]}}, "run_times": ["melt and quench on the learned potential PET-MAD-S 1.6 (with VASP's single points, to correct its pressure), 6 runs (98 to 101 atoms): 6,732 to 13,010 s each on 4 vCPUs (AMD EPYC).", "r²SCAN+rVV10 relaxation in VASP, 6 runs (98 to 101 atoms): 915 to 8,811 s each on 16 vCPUs (AMD EPYC, Intel Xeon).", "r²SCAN response to a field in VASP, 4 runs (98 to 101 atoms): 4,141 to 4,626 s each on 16 vCPUs (AMD EPYC).", "a step, with no result, 2 runs: 5,800 to 7,852 s each on 16 vCPUs (AMD EPYC).", "r²SCAN+rVV10 force constants in VASP, 4 runs (98 to 101 atoms): 765 to 1,305 s each on 16 vCPUs (AMD EPYC, Intel Xeon).", "r²SCAN+rVV10 elastic constants in VASP, 6 runs (98 to 101 atoms): 1,422 to 5,495 s each on 16 vCPUs (AMD EPYC).", "HSE06 levels in VASP, 4 runs (98 to 101 atoms): 323 to 431 s each on 16 vCPUs (AMD EPYC, Intel Xeon).", "r²SCAN optical spectrum in VASP, 4 runs (98 to 101 atoms): 653 to 1,266 s each on 16 vCPUs (AMD EPYC, Intel Xeon)."]}